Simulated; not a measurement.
{"formula": "Ba3V4O13", "space_group": "C2/c", "property": "the electronic and static permittivities, Born charges and optical vibrations at Γ", "method": {"name": "the dielectric response, starting from the crystal as relaxed in RPBE", "program": "our DFT code", "run_in": "RPBE", "as_run": ["Our DFT code calculated the response to a field and the vibrations at Γ by perturbation theory in RPBE, for the relaxed crystal."], "by_quantity": ["birefringence: RPBE, of the electrons alone, at long wavelengths; in size", "refractive index: RPBE, of the electrons alone, at long wavelengths"], "in_general": "Perturbation theory gives the electronic permittivity and, except in most magnets, the Born charges. Where it can't take the ground state's functional, another stands in. Harmonic vibrations give the ions' part. Against measurements, r²SCAN's electronic permittivity was typically 5% off (HSE06's 2%), at worst 31% high or 66% low, and the top frequency 3%. Across 120 crystals, r²SCAN's static permittivity was typically 4% off below 20, and 21% above. Our DFT code gives the electrons' response and force constants. A repeat uses VASP. Our own scripts take slopes where runs give only forces or Berry phases, impose symmetry and sum rules, find the modes, and apply Gonze and Lee's formulas."}, "notes": ["Our DFT code calculated the response to a field and the vibrations at Γ by perturbation theory in RPBE, for the relaxed crystal."], "structure": {"cell": {"a": 15.845, "b": 9.451, "c": 10.54, "beta": 108.35}, "sites": [["Ba", "4e", 0, 0.0918, 0.25], ["Ba", "8f", 0.2032, 0.1988, 0.6886], ["V", "8f", 0.0844, 0.1982, -0.0158], ["V", "8f", 0.1078, 0.4716, 0.3523], ["O", "4e", 0, 0.4043, 0.25], ["O", "8f", 0.0239, 0.1555, 0.5456], ["O", "8f", 0.0944, 0.3886, -0.0448], ["O", "8f", 0.1254, 0.1028, 0.8788], ["O", "8f", 0.1396, 0.1612, 0.1477], ["O", "8f", 0.1643, 0.3342, 0.4397], ["O", "8f", 0.1668, 0.4722, 0.7558]], "relaxed_in": "RPBE", "starting_structure": "a measured one from the Crystallography Open Database"}, "values": {"electronic_permittivity": 3.26, "static_permittivity": 12.1, "refractive_index": 1.807, "birefringence": 0.039, "lowest_optical_vibration_at_Γ_in_cm⁻¹": 33, "highest_vibration_at_Γ_without_the_longitudinal_shift_in_cm⁻¹": 916, "highest_vibration_at_Γ_with_the_longitudinal_shift_in_cm⁻¹": 934}, "notes_on_the_results": {"notes": ["Electronic permittivity ε∞, with the ions held: 3.34 along b, and from 3.19 to 3.26 in the plane of a and c, with a mean of 3.26. Well below the gap and above the vibrations, the mean gives a refractive index of 1.807, and the birefringence is 0.039.", "Born charges in e, as means over directions, with their range over an element's sites: Ba +2.77 to +3.03, V +3.25 to +3.58, O −2.03 to −1.46.", "Static permittivity, with the ions free and the cell held: 12.7 along b, and from 10.5 to 13.0 in the plane of a and c, with a mean of 12.1. Of the 8.81 that the ions add to the mean, 0.94 comes from the vibration at 117 cm⁻¹ (kinetic energy 57% O, 32% Ba and 11% V) and 0.93 from that at 94 cm⁻¹ (56% O, 26% Ba and 18% V). The lowest vibration that adds 0.1 or more is at 38 cm⁻¹ (50% Ba, 28% O and 22% V), and adds 0.68. The polar vibrations' mean frequency, weighted by what each adds and taken over inverse squares, is 74 cm⁻¹.", "Optical vibrations at Γ, without the longitudinal shift, run from 33 to 916 cm⁻¹, and number 117. The lowest one's kinetic energy is 46% Ba, 35% O and 19% V, and the highest one's 83% O and 17% V. With the field that a long polar wave brings, the highest frequency in any direction is 934 cm⁻¹, and that vibration's kinetic energy is 77% O and 22% V."]}, "run_times": {"this_calculation": ["Our DFT code, RPBE DFPT Γ-point phonons, permittivity and Born charges with their ground state (40 atoms, 24 k-points, further k-points of its own for the field's response): 3.4 min on 16 vCPUs (AMD EPYC)."]}}